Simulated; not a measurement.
{"formula": "Y2AmF8", "space_group": "C2/m", "property": "relaxed structure and formation energy", "method": {"name": "r²SCAN", "program": "dft", "known_error": "On compounds of Pa to Cm in our tests, with or without rVV10, it missed over 50 measured formation enthalpies by 0.07 to 0.08 eV per atom and 147 volumes by 2.2% on average."}, "notes": ["DFT took every step of the relaxation. No distortion of lower symmetry was looked for, except any that an order of spins or orbitals brings, so the crystal may be unstable against one.", "The values with spin–orbit coupling rest on a further run, with no atom moved and the spins started along c. All the others leave it out. With Pa to Cm we haven't tested the coupling's effect on the formation energy against measurement, and it can differ much between functionals and between programs.", "The hull is built from a list of measured and predicted phases of these elements, in the same method. Most of those were relaxed by a learned potential and then loosely by DFT, which in a few left the potential's cell as it was.", "In our tests the cohesive energies of 22 transition metals missed by 0.4 eV per atom on average, and a compound carries its elements' errors in proportion.", "In our tests the cohesive energies of Th to Cm missed by up to 1 eV per atom.", "The density takes Am's mass number as 243.", "A label such as F1 counts that element's sites, in the structure's order.", "Our list of phases has no other structure of this formula, so none was compared.", "Nearly all the compounds of Am from which the hull is built are copies of like elements' compounds, so a missing competing phase is likelier than usual.", "In our tests against measurement, r²SCAN bound trivalent americium too weakly, by about 0.8 eV for each Am atom, and tetravalent by 0.4. So it can make americium divalent where it really isn't.", "Americium has no stable isotope, so this crystal is radioactive.", "With spin–orbit coupling a gap in r²SCAN is usually too narrow, so it needn't be nearer the real one than the gap without.", "r²SCAN can choose the wrong magnetic order, or give one to a crystal that really has none."], "caution": "Some of these results are doubtful; see the notes after them.", "structure": {"cell": {"a": 6.919, "b": 10.32, "c": 4.217, "beta": 101.33}, "sites": [["Y", "4g", 0, 0.3225, 0], ["Am", "2c", 0, 0, 0.5], ["F", "4h", 0, 0.2512, 0.5], ["F", "4i", 0.3831, 0, 0.7108], ["F", "8j", 0.1884, 0.1366, 0.0707]], "relaxed_in": "r²SCAN", "before_relaxation": {"source": "a guess, made by putting other elements into another crystal's structure, with its cell estimated from like compounds, by learned potentials and a fit to DFT's volumes", "space_group": "C2/m", "cell": {"a": 6.859, "b": 10.194, "c": 4.196, "beta": 101.19}, "sites": [["Y", "4g", 0, 0.3221, 0], ["Am", "2c", 0, 0, 0.5], ["F", "4h", 0, 0.2494, 0.5], ["F", "4i", 0.3813, 0, 0.7076], ["F", "8j", 0.1883, 0.1357, 0.071]]}}, "values": {"formation_energy_eV_per_atom": -4.281, "energy_above_hull_meV_per_atom": 13, "cohesive_energy_eV_per_atom": 5.88, "band_gap_eV": 1.24, "gap_is_direct": false, "least_direct_gap_eV": 1.27, "density_g_per_cm3": 6.44, "volume_Å3_per_atom": 13.42, "magnetic_order": "ferromagnetic", "kind_of_order_is_decided_in_this_method": false, "net_moment_μB_per_formula_unit": 7.0, "formation_energy_with_spin_orbit_eV_per_atom": -4.254, "band_gap_with_spin_orbit_eV": 0.54, "dimensions_of_bonding": 3, "is_polar": false, "nearest_neighbours_Å": {"Y–F": 2.23, "Am–F": 2.59}, "neighbours": {"Y": "8 F at 2.23 to 2.31 Å", "Am": "12 F at 2.59 to 2.87 Å [AmF₁₂ cuboctahedron]", "F1": "2 Y at 2.23 Å (142° apart) and 1 Am at 2.59 Å", "F2": "2 Y at 2.26 Å (108° apart) and 1 Am at 2.63 Å", "F3": "2 Y at 2.27 and 2.31 Å (111° apart) and 2 Am at 2.81 and 2.87 Å"}, "shortest_distances_of_other_pairs_Å": {"Y–Y": 3.66, "Y–Am": 3.94}, "lowest_mixture_of_other_formulas": [{"formula": "YAmF5", "space_group": "C2/c", "share_of_atoms": 0.636, "formation_energy_eV_per_atom": -4.184, "structure_is_by_analogy": true}, {"formula": "YF3", "space_group": "Pnma", "share_of_atoms": 0.364, "formation_energy_eV_per_atom": -4.486, "structure_is_from": "the Materials Project"}], "energy_above_that_mixture_meV_per_atom": 13}, "notes_on_the_results": {"notes": ["Through its 8 F, Y shares faces with 2 Am, edges with 3 Y and 2 Am, and corners with 2 Y and 2 Am. Through its 12 F, Am shares faces with 4 Y and 2 Am, edges with 4 Y, and corners with 4 Y.", "The formation energy is relative to hcp Y (ferromagnetic in r²SCAN, unlike the real metal; the moments lower that metal by about 40 meV per Y atom), distorted double hcp Am (antiferromagnetic in r²SCAN, unlike the real metal) and F₂ molecules.", "The relaxed crystal is itself among the listed phases, one built by analogy with a form of BaY₂F₈.", "The magnetic order is undecided, since the lowest states are too close to rank with confidence.", "The gap depends on the order: in r²SCAN and on the same k-points, another state, with opposed spins and no net moment, has a gap that is 0.12 eV wider.", "The band gap is indirect, from the zone-boundary point k = (0.5, 0.5, −0.5) to Γ. Both edges of the gap belong to the majority spin. The least direct gap within one spin lies at Γ. r²SCAN puts the filled 5f levels of americium too high and the empty ones too low, so the real gap may be much wider than r²SCAN's, as it was by 1.5 to 2 eV in our tests of three dioxides. Here k is in the reciprocal axes of the conventional cell."]}, "run_times": {"relaxation_and_ground_state": ["r²SCAN single point, 8 runs (spin-polarised): from 28 s (11 atoms, 72 k-points, light settings) to 46 s (11 atoms, 80 k-points) on 4 vCPUs (Intel Xeon), summing to 5.1 min.", "r²SCAN single point, 7 runs (spin-polarised): from 7 s (22 atoms, 40 k-points, light settings) to 5.8 min (44 atoms, 84 k-points) on 16 vCPUs, summing to 9.0 min.", "r²SCAN relaxation (11 atoms, 80 k-points, spin-polarised, 6 steps): 44 s on 16 vCPUs (Intel Xeon).", "r²SCAN single point with band energies, 2 runs (11 atoms, 336 k-points, spin-polarised): 44 s (bands at 42 k-points) and 49 s (bands at 131 k-points) on 16 vCPUs (Intel Xeon).", "r²SCAN single point with band energies (11 atoms, 45 k-points, bands at 14 k-points, spin-polarised): 32 s on 4 vCPUs (Intel Xeon).", "r²SCAN+SOC single point with band energies, 2 runs (11 atoms, 45 k-points): 36 s (bands at 14 k-points) and 2.4 min (with a search for the band edges over many further k-points) on 16 vCPUs (Intel Xeon).", "Together these used 4.2 vCPU-hours."]}}